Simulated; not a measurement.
{"material": "LaPt₅ on AlAs(110)", "family": "metallic compounds on III–V and II–VI semiconductors", "design": {"semiconductor": "AlAs", "face": "(110)", "contact": "LaPt5"}, "name": "LaPt₅ on AlAs(110)", "semiconductor": "AlAs", "semiconductor_face": "(110)", "contact": "LaPt5", "contact_structure": "relaxed from COD 1523073", "contact_space_group": "P6/mmm", "spin": "none, so any magnetic order is left out", "terminating_element": null, "segregated_element": null, "method": "Periodic cells of alternating semiconductor and contact, each with two interfaces and its own orientation of the contact, which takes the strain. The learned potential PET-MAD chose each cell's endings and arrangement. Our DFT code then relaxed all but the semiconductor's middle in r²SCAN (PAW, 480 eV). A barrier joins r²SCAN's Fermi level to the bulk's HSE06 band edges through the electrostatic potential in that middle, with spin–orbit coupling in the valence edge. It and the interface energy are means of the cell's two interfaces. The interface energy is against the bulk semiconductor and the strained contact, whose strain energy is the learned potential's, at the chemical potentials given, which are in the middle of any range that is left free, and against the pure element for any added atoms. That with no reservoir has each cell at the potentials that favour it least, of those that the two crystals allow. A relaxation has settled once its forces are under 0.12 eV/Å and the next step promises under 0.03 eV, or once they are under 0.35 eV/Å and two steps have gained under 0.03 eV.", "check_against_measurements": {"summary": "This method failed its comparison with measurements on such contacts. Against 47 published barriers of cleanly laid contacts on III–V crystals, nearly all pure metals and two on an antimony-covered face, it was 0.30 eV off (root mean square), and 0.19 eV too low on average. The difference between two contacts on one crystal was 0.22 eV off, which is worse than the 0.17 eV of predicting none, though the difference between two semiconductors under one metal did beat that. These compounds, the ordered alloys and interface energies are unchecked. So these values are this method's, and aren't known to be a real contact's.", "properties": {}}, "notes": ["arsenic's chemical potential is against its layers as r²SCAN relaxed them, which lie much further apart than in grey arsenic", "every interface is clean and at 0 K; the search lets the outer 3 to 4 Å of each crystal mix, which for a reactive metal can take up most or all of the contact, as that may be only 11 Å thick", "the search is short and can miss the lowest arrangement, and the barriers have no image lowering or band bending", "the k-mesh is shifted to leave out the zone's centre, so states at a band's very edge aren't sampled; a negative barrier means that the Fermi level lies in the band, and its size is rough", "VASP supplied the band edges' small steps from the k-mesh to the true extrema, and the spin–orbit shift"], "caution": "Some of these results are doubtful; see the notes after them.", "electron_barrier_eV": 0.89, "hole_barrier_eV": 1.11, "hse06_band_gap_eV": 1.99, "interface_energy_J_per_m2": 0.39, "interface_energy_with_no_reservoir_J_per_m2": 0.72, "values_are": "means over the cells", "cells_without_a_result": 0, "barrier_standard_error_eV": 0.1, "barrier_standard_error_is": "from the 0.14 eV by which such a contact's cells usually scatter", "chemical_potentials_against_the_elements_eV": {"Al": -0.63, "As": -0.63, "La": -2.51, "Pt": -0.5}, "cells": [{"contact_face": "(10-10)", "contact_strains_percent": [0.6, -5.0], "area_angstrom2": 91.1, "formula": "Al61As59La12Pt53", "electron_barrier_eV": 0.89, "hole_barrier_eV": 1.11, "interface_energy_J_per_m2": 0.38, "k_mesh": [4, 2, 1], "largest_force_eV_per_angstrom": 0.103, "relaxation_settled": true, "thickest_mixed_layer_angstrom": 1.4, "contact_atoms": 65, "contact_atoms_over_3.6_angstrom_from_the_semiconductors": 38, "structure_from_the_learned_potential": {"lattice_angstrom": [[4.014, 5.676, 0.0], [-12.041, 5.676, 0.0], [-3.782, 1.227, 43.083]], "species": ["Pt", "Pt", "Pt", "Pt", "La", "La", "La", "La", "Pt", "Pt", "Pt", "Pt", "Al", "Pt", "Pt", "Pt", "As", "As", "Al", "As", "Al", "Pt", "Al", "As", "Al", "Al", "Al", "As", "As", "Al", "As", "Al", "As", "As", "As", "Al", "As", "As", "Al", "Al", "Al", "Al", "Al", "Al", "Al", "As", "As", "As", "As", "Al", "As", "Al", "As", "Al", "As", "Al", "As", "Al", "As", "Al", "As", "Al", "As", "Al", "As", "Al", "As", "Al", "As", "Al", "As", "Al", "As", "Al", "As", "Al", "As", "Al", "As", "Al", "As", "Al", "As", "Al", "As", "Al", "As", "Al", "As", "Al", "As", "Al", "As", "Al", "As", "Al", "As", "Al", "As", "Al", "As", "Al", "As", "Al", "As", "As", "As", "As", "As", "Al", "Al", "Al", "Al", "Al", "Al", "Al", "Al", "As", "As", "As", "As", "As", "As", "Al", "Al", "As", "Al", "Al", "As", "Pt", "Pt", "Al", "Al", "Pt", "Pt", "As", "As", "Pt", "As", "Al", "Al", "Pt", "Pt", "Pt", "Pt", "La", "La", "La", "La", "Pt", "Pt", "Pt", "Pt", "Pt", "Pt", "Pt", "Pt", "Pt", "Pt", "Pt", "Pt", "Pt", "Pt", "Pt", "Pt", "La", "La", "La", "La", "Pt", "Pt", "Pt", "Pt", "Pt", "Pt", "Pt", "Pt", "Pt", "Pt", "Pt", "Pt", "Pt", "Pt", "Pt", "Pt"], "cartesian_positions_angstrom": [[-0.52, 6.772, -18.586], [-6.367, 9.636, -18.545], [-5.434, 5.354, -18.503], [0.635, 2.56, -18.281], [-8.698, 8.853, -17.18], [-2.084, 1.756, -17.168], [-7.99, 4.538, -17.098], [-2.904, 6.072, -16.995], [-4.918, 3.266, -16.91], [-5.884, 7.465, -16.874], [0.177, 4.807, -16.822], [-11.146, 5.965, -16.722], [0.639, 2.535, -15.701], [-5.8, 5.227, -15.215], [-0.344, 6.879, -15.001], [-1.436, 3.759, -14.967], [-2.393, 8.333, -14.68], [-9.897, 6.254, -14.575], [-3.888, 3.673, -14.586], [-6.4, 7.692, -14.496], [-8.243, 11.02, -14.482], [-9.407, 8.787, -14.274], [0.812, 4.833, -14.269], [-1.973, 1.539, -13.933], [-7.672, 5.655, -13.772], [-5.991, 8.56, -12.156], [-1.937, 8.588, -12.162], [-3.953, 4.307, -12.12], [-7.986, 9.984, -12.091], [-2.009, 2.859, -11.881], [-0.006, 4.278, -11.947], [-10.038, 8.621, -11.827], [-7.999, 4.251, -11.86], [-2.003, 7.123, -10.141], [-6.005, 7.112, -10.127], [-3.994, 5.704, -10.105], [-10.036, 7.035, -10.001], [-2.005, 1.4, -9.938], [-0.015, 5.721, -9.988], [-8.059, 11.339, -10.0], [-7.998, 5.696, -9.926], [-1.987, 8.498, -8.064], [-6.002, 8.495, -8.053], [-10.052, 8.514, -8.012], [-2.017, 2.863, -7.985], [-4.019, 4.283, -8.073], [-8.02, 9.898, -8.027], [-0.007, 4.261, -8.02], [-8.009, 4.233, -7.989], [-8.028, 5.676, -6.021], [-6.021, 7.095, -6.021], [-4.014, 5.676, -6.021], [-2.007, 7.095, -6.021], [-12.041, 5.676, -6.021], [-10.034, 7.095, -6.021], [0.0, 5.676, -6.021], [-2.007, 1.419, -6.021], [-6.021, 8.514, -4.014], [-8.028, 4.257, -4.014], [-6.021, 2.838, -4.014], [-4.014, 4.257, -4.014], [-10.034, 8.514, -4.014], [-8.028, 9.934, -4.014], [-2.007, 2.838, -4.014], [0.0, 4.257, -4.014], [-8.028, 5.676, -2.007], [-6.021, 7.095, -2.007], [-4.014, 5.676, -2.007], [-2.007, 7.095, -2.007], [0.0, 0.0, -2.007], [-10.034, 7.095, -2.007], [0.0, 5.676, -2.007], [-2.007, 1.419, -2.007], [-6.021, 8.514, 0.0], [-8.028, 4.257, 0.0], [-6.021, 2.838, 0.0], [-4.014, 4.257, 0.0], [-10.034, 8.514, 0.0], [-8.028, 9.934, 0.0], [-2.007, 2.838, 0.0], [0.0, 4.257, 0.0], [-8.028, 5.676, 2.007], [-6.021, 7.095, 2.007], [-4.014, 5.676, 2.007], [-2.007, 7.095, 2.007], [-12.041, 5.676, 2.007], [-10.034, 7.095, 2.007], [0.0, 5.676, 2.007], [-2.007, 1.419, 2.007], [-6.021, 8.514, 4.014], [-8.028, 4.257, 4.014], [-6.021, 2.838, 4.014], [-4.014, 4.257, 4.014], [2.007, 2.838, 4.014], [-8.028, 9.934, 4.014], [-2.007, 2.838, 4.014], [0.0, 4.257, 4.014], [-8.028, 5.676, 6.021], [-6.021, 7.095, 6.021], [-4.014, 5.676, 6.021], [-2.007, 7.095, 6.021], [-12.041, 5.676, 6.021], [-10.034, 7.095, 6.021], [0.0, 5.676, 6.021], [-2.007, 1.419, 6.021], [-8.044, 4.243, 8.004], [-4.009, 4.221, 8.005], [-8.031, 9.935, 8.054], [0.003, 4.286, 8.06], [-6.034, 8.514, 8.014], [-10.051, 8.531, 8.02], [-2.016, 8.507, 8.022], [-1.981, 2.829, 8.037], [-8.054, 5.712, 9.95], [-4.015, 5.635, 9.989], [-8.004, 11.342, 10.076], [0.028, 5.717, 10.074], [-6.026, 7.038, 9.995], [-2.027, 7.053, 10.018], [-10.056, 7.123, 10.055], [-1.953, 1.434, 10.083], [-8.156, 4.217, 11.851], [-3.992, 4.164, 11.947], [-2.05, 8.495, 11.981], [1.863, 2.87, 12.049], [-8.092, 9.862, 12.092], [-6.037, 8.328, 12.063], [-1.929, 2.921, 12.052], [-0.012, 4.465, 12.193], [-11.847, 6.012, 13.788], [-6.378, 6.634, 13.891], [-4.421, 5.229, 14.105], [-8.724, 5.351, 14.114], [0.252, 6.065, 14.108], [-6.643, 3.91, 14.138], [-2.186, 6.916, 14.155], [-1.697, 1.856, 14.254], [-6.558, 9.35, 14.275], [-9.916, 7.543, 14.298], [2.228, 4.707, 14.484], [-4.465, 8.039, 14.997], [-3.536, 5.975, 16.228], [-9.755, 8.822, 16.357], [-8.844, 4.394, 16.404], [-2.686, 1.62, 16.431], [-0.669, 4.466, 16.501], [-11.66, 5.884, 16.733], [-6.94, 7.195, 16.702], [-5.562, 3.009, 16.744], [-3.079, 3.824, 17.991], [-4.26, 7.964, 17.969], [1.798, 5.167, 18.051], [-9.264, 6.563, 18.177], [0.07, 6.969, 18.855], [-4.952, 5.508, 18.766], [-5.961, 9.744, 18.94], [1.046, 2.712, 18.87], [-2.454, 6.287, 18.885], [-7.454, 4.748, 18.812], [-8.48, 9.073, 18.87], [-1.434, 1.965, 18.871], [-5.677, 3.052, 19.792], [-6.723, 7.26, 19.741], [-11.725, 5.878, 19.813], [-0.719, 4.482, 19.693], [-3.182, 3.777, 21.33], [-4.205, 7.995, 21.264], [-9.212, 6.579, 21.365], [1.782, 5.169, 21.273], [-1.135, 6.591, 21.325], [-6.196, 5.173, 21.297], [-7.265, 9.376, 21.319], [-0.225, 2.364, 21.306], [-5.688, 3.033, 22.852], [-6.663, 7.283, 22.915], [-11.795, 5.884, 22.856], [-0.694, 4.472, 22.889], [-1.434, 2.023, 23.822], [-2.435, 6.244, 23.766], [-7.445, 4.809, 23.734], [-8.427, 9.04, 23.772], [0.07, 6.973, 23.832], [-4.915, 5.473, 23.742], [-5.956, 9.838, 23.66], [1.105, 2.677, 23.684]]}, "structure_relaxed_in_r2scan": {"lattice_angstrom": [[4.014, 5.676, 0.0], [-12.041, 5.676, 0.0], [-3.772, 1.225, 43.084]], "species": ["Pt", "Pt", "Pt", "Pt", "La", "La", "La", "La", "Pt", "Pt", "Pt", "Pt", "Al", "Pt", "Pt", "Pt", "As", "As", "Al", "As", "Al", "Pt", "Al", "As", "Al", "Al", "Al", "As", "As", "Al", "As", "Al", "As", "As", "As", "Al", "As", "As", "Al", "Al", "Al", "Al", "Al", "Al", "Al", "As", "As", "As", "As", "Al", "As", "Al", "As", "Al", "As", "Al", "As", "Al", "As", "Al", "As", "Al", "As", "Al", "As", "Al", "As", "Al", "As", "Al", "As", "Al", "As", "Al", "As", "Al", "As", "Al", "As", "Al", "As", "Al", "As", "Al", "As", "Al", "As", "Al", "As", "Al", "As", "Al", "As", "Al", "As", "Al", "As", "Al", "As", "Al", "As", "Al", "As", "Al", "As", "As", "As", "As", "As", "Al", "Al", "Al", "Al", "Al", "Al", "Al", "Al", "As", "As", "As", "As", "As", "As", "Al", "Al", "As", "Al", "Al", "As", "Pt", "Pt", "Al", "Al", "Pt", "Pt", "As", "As", "Pt", "As", "Al", "Al", "Pt", "Pt", "Pt", "Pt", "La", "La", "La", "La", "Pt", "Pt", "Pt", "Pt", "Pt", "Pt", "Pt", "Pt", "Pt", "Pt", "Pt", "Pt", "Pt", "Pt", "Pt", "Pt", "La", "La", "La", "La", "Pt", "Pt", "Pt", "Pt", "Pt", "Pt", "Pt", "Pt", "Pt", "Pt", "Pt", "Pt", "Pt", "Pt", "Pt", "Pt"], "cartesian_positions_angstrom": [[-0.513, 6.803, -18.602], [-6.364, 9.639, -18.548], [-5.425, 5.372, -18.503], [0.615, 2.573, -18.3], [-8.7, 8.879, -17.218], [-2.111, 1.738, -17.166], [-7.991, 4.561, -17.12], [-2.876, 6.078, -17.012], [-4.924, 3.278, -16.894], [-5.908, 7.456, -16.837], [0.101, 4.825, -16.841], [-11.112, 5.98, -16.752], [0.626, 2.554, -15.744], [-5.836, 5.252, -15.171], [-0.323, 6.942, -14.882], [-1.41, 3.733, -14.92], [-2.408, 8.36, -14.741], [-9.934, 6.19, -14.574], [-3.88, 3.729, -14.574], [-6.526, 7.713, -14.473], [-8.257, 11.005, -14.41], [-9.388, 8.73, -14.344], [0.831, 4.805, -14.34], [-1.977, 1.498, -13.913], [-7.722, 5.661, -13.728], [-6.018, 8.562, -12.144], [-1.94, 8.552, -12.184], [-3.966, 4.263, -12.09], [-7.985, 9.999, -12.025], [-1.981, 2.86, -11.888], [0.016, 4.266, -11.976], [-10.011, 8.611, -11.89], [-7.994, 4.212, -11.838], [-1.999, 7.098, -10.144], [-6.005, 7.107, -10.118], [-4.003, 5.689, -10.101], [-10.016, 7.055, -10.01], [-1.989, 1.407, -9.937], [0.01, 5.706, -10.012], [-8.03, 11.354, -9.983], [-7.995, 5.687, -9.928], [-1.988, 8.492, -8.078], [-6.005, 8.494, -8.059], [-10.038, 8.519, -8.024], [-2.012, 2.865, -7.993], [-4.018, 4.282, -8.063], [-8.012, 9.911, -8.011], [0.001, 4.266, -8.019], [-8.008, 4.231, -7.981], [-8.028, 5.676, -6.021], [-6.021, 7.095, -6.021], [-4.014, 5.676, -6.021], [-2.007, 7.095, -6.021], [-12.041, 5.676, -6.021], [-10.034, 7.095, -6.021], [0.0, 5.676, -6.021], [-2.007, 1.419, -6.021], [-6.021, 8.514, -4.014], [-8.028, 4.257, -4.014], [-6.021, 2.838, -4.014], [-4.014, 4.257, -4.014], [-10.034, 8.514, -4.014], [-8.028, 9.934, -4.014], [-2.007, 2.838, -4.014], [0.0, 4.257, -4.014], [-8.028, 5.676, -2.007], [-6.021, 7.095, -2.007], [-4.014, 5.676, -2.007], [-2.007, 7.095, -2.007], [0.0, 0.0, -2.007], [-10.034, 7.095, -2.007], [0.0, 5.676, -2.007], [-2.007, 1.419, -2.007], [-6.021, 8.514, 0.0], [-8.028, 4.257, 0.0], [-6.021, 2.838, 0.0], [-4.014, 4.257, 0.0], [-10.034, 8.514, 0.0], [-8.028, 9.934, 0.0], [-2.007, 2.838, 0.0], [0.0, 4.257, 0.0], [-8.028, 5.676, 2.007], [-6.021, 7.095, 2.007], [-4.014, 5.676, 2.007], [-2.007, 7.095, 2.007], [-12.041, 5.676, 2.007], [-10.034, 7.095, 2.007], [0.0, 5.676, 2.007], [-2.007, 1.419, 2.007], [-6.021, 8.514, 4.014], [-8.028, 4.257, 4.014], [-6.021, 2.838, 4.014], [-4.014, 4.257, 4.014], [2.007, 2.838, 4.014], [-8.028, 9.934, 4.014], [-2.007, 2.838, 4.014], [0.0, 4.257, 4.014], [-8.028, 5.676, 6.021], [-6.021, 7.095, 6.021], [-4.014, 5.676, 6.021], [-2.007, 7.095, 6.021], [-12.041, 5.676, 6.021], [-10.034, 7.095, 6.021], [0.0, 5.676, 6.021], [-2.007, 1.419, 6.021], [-8.045, 4.24, 8.0], [-4.017, 4.232, 7.998], [-8.031, 9.939, 8.032], [0.0, 4.287, 8.053], [-6.038, 8.507, 8.03], [-10.048, 8.534, 8.024], [-2.018, 8.504, 8.036], [-1.994, 2.842, 8.039], [-8.05, 5.686, 9.97], [-4.015, 5.639, 9.996], [-8.023, 11.374, 10.037], [0.019, 5.714, 10.081], [-6.031, 7.035, 10.001], [-2.029, 7.067, 10.034], [-10.047, 7.115, 10.033], [-1.977, 1.448, 10.065], [-8.173, 4.196, 11.881], [-3.996, 4.15, 11.925], [-2.067, 8.51, 12.013], [1.924, 2.891, 11.997], [-8.049, 9.882, 11.986], [-6.077, 8.325, 12.089], [-1.94, 2.892, 12.061], [0.0, 4.415, 12.172], [-11.85, 5.959, 13.761], [-6.376, 6.612, 13.886], [-4.381, 5.25, 14.082], [-8.707, 5.337, 14.134], [0.283, 6.028, 14.055], [-6.61, 3.907, 14.212], [-2.214, 6.874, 14.157], [-1.666, 1.857, 14.285], [-6.51, 9.316, 14.358], [-9.881, 7.527, 14.253], [2.231, 4.655, 14.439], [-4.45, 8.061, 15.057], [-3.584, 5.951, 16.275], [-9.781, 8.793, 16.339], [-8.805, 4.456, 16.453], [-2.675, 1.62, 16.436], [-0.681, 4.531, 16.454], [-11.682, 5.893, 16.742], [-6.944, 7.188, 16.718], [-5.55, 2.99, 16.766], [-3.06, 3.828, 17.968], [-4.268, 7.971, 17.964], [1.772, 5.146, 18.016], [-9.278, 6.587, 18.173], [0.057, 6.963, 18.856], [-4.954, 5.491, 18.758], [-5.961, 9.756, 18.945], [1.026, 2.71, 18.869], [-2.474, 6.29, 18.936], [-7.463, 4.777, 18.829], [-8.486, 9.08, 18.873], [-1.449, 1.947, 18.884], [-5.698, 3.052, 19.769], [-6.694, 7.281, 19.723], [-11.715, 5.878, 19.798], [-0.734, 4.477, 19.706], [-3.187, 3.765, 21.304], [-4.194, 8.005, 21.274], [-9.205, 6.586, 21.372], [1.785, 5.143, 21.252], [-1.08, 6.615, 21.334], [-6.203, 5.176, 21.286], [-7.265, 9.383, 21.327], [-0.235, 2.356, 21.304], [-5.675, 3.054, 22.874], [-6.651, 7.299, 22.899], [-11.812, 5.881, 22.852], [-0.708, 4.469, 22.892], [-1.428, 2.026, 23.823], [-2.436, 6.266, 23.758], [-7.432, 4.827, 23.751], [-8.413, 9.037, 23.811], [0.062, 6.971, 23.859], [-4.906, 5.494, 23.721], [-5.959, 9.858, 23.677], [1.116, 2.68, 23.671]]}}, {"contact_face": "(10-11)", "contact_strains_percent": [4.6, -6.4], "area_angstrom2": 68.4, "formula": "Al40As39La10Pt47", "electron_barrier_eV": 0.89, "hole_barrier_eV": 1.11, "interface_energy_J_per_m2": 0.4, "k_mesh": [6, 2, 1], "largest_force_eV_per_angstrom": 0.077, "relaxation_settled": true, "thickest_mixed_layer_angstrom": 2.0, "contact_atoms": 57, "contact_atoms_over_3.6_angstrom_from_the_semiconductors": 36, "structure_from_the_learned_potential": {"lattice_angstrom": [[0.0, 5.676, 0.0], [-12.041, 0.0, 0.0], [-1.911, -1.212, 41.506]], "species": ["La", "Pt", "La", "Pt", "Pt", "Pt", "Pt", "Pt", "Pt", "Pt", "Pt", "La", "La", "Pt", "Pt", "Al", "As", "Al", "Pt", "As", "Pt", "Al", "Pt", "As", "As", "Al", "As", "As", "Al", "Al", "Al", "Al", "As", "Al", "As", "As", "Al", "As", "Al", "As", "Al", "As", "Al", "As", "Al", "As", "Al", "As", "Al", "As", "Al", "As", "Al", "As", "Al", "As", "Al", "As", "Al", "As", "Al", "As", "Al", "As", "Al", "As", "Al", "As", "Al", "As", "Al", "As", "Al", "As", "Al", "As", "Al", "As", "As", "As", "As", "Al", "Al", "Al", "Al", "Al", "As", "Al", "As", "As", "As", "As", "As", "Pt", "Al", "Al", "Al", "Al", "Pt", "Pt", "Pt", "Pt", "Pt", "Pt", "La", "La", "Pt", "Pt", "Pt", "Pt", "Pt", "Pt", "La", "La", "Pt", "Pt", "Pt", "Pt", "Pt", "Pt", "Pt", "Pt", "Pt", "Pt", "La", "La", "Pt", "Pt", "Pt", "Pt", "Pt", "Pt", "Pt", "Pt", "Pt", "Pt"], "cartesian_positions_angstrom": [[-1.149, 4.659, -17.256], [-4.203, 0.434, -16.971], [-7.062, 1.855, -16.912], [-10.242, 0.439, -16.883], [-4.203, 3.247, -16.964], [-10.238, 3.203, -16.852], [-6.284, 4.705, -15.954], [-0.285, 1.781, -15.662], [-8.79, 4.674, -15.137], [-2.874, 1.824, -15.014], [-11.544, 4.694, -14.928], [-3.998, 4.684, -14.195], [-9.846, 1.817, -13.952], [-6.881, 3.355, -13.636], [-7.013, 0.468, -13.591], [-0.814, 3.134, -13.571], [-4.901, 1.845, -13.514], [-0.899, 0.394, -13.464], [-2.598, 1.943, -12.262], [-8.544, 4.64, -12.266], [-11.049, 4.528, -12.257], [-7.429, 2.063, -11.666], [-11.841, 1.724, -11.603], [-2.491, 4.419, -11.625], [-9.685, 1.733, -10.363], [-0.403, 5.177, -10.377], [-1.933, 1.498, -9.886], [-6.058, 1.25, -9.885], [-3.909, 5.737, -10.038], [-8.123, 5.514, -9.93], [-10.038, 2.794, -8.103], [-6.01, 2.812, -8.005], [-11.996, 4.291, -8.088], [-1.988, 2.953, -7.941], [-4.036, 4.275, -8.041], [-8.048, 4.165, -7.942], [0.0, 0.0, -6.021], [-2.007, 1.419, -6.021], [-8.028, 0.0, -6.021], [-10.034, 1.419, -6.021], [-4.014, 0.0, -6.021], [-6.021, 1.419, -6.021], [-10.034, 2.838, -4.014], [0.0, 4.257, -4.014], [-6.021, 2.838, -4.014], [-8.028, 4.257, -4.014], [-2.007, 2.838, -4.014], [-4.014, 4.257, -4.014], [-8.028, 0.0, -2.007], [-10.034, 1.419, -2.007], [-4.014, 0.0, -2.007], [-6.021, 1.419, -2.007], [0.0, 0.0, -2.007], [-2.007, 1.419, -2.007], [-6.021, 2.838, 0.0], [-8.028, 4.257, 0.0], [-2.007, 2.838, 0.0], [-4.014, 4.257, 0.0], [-10.034, 2.838, 0.0], [-12.041, 4.257, 0.0], [-4.014, 0.0, 2.007], [-6.021, 1.419, 2.007], [0.0, 0.0, 2.007], [-2.007, 1.419, 2.007], [-8.028, 0.0, 2.007], [-10.034, 1.419, 2.007], [-2.007, 2.838, 4.014], [-4.014, 4.257, 4.014], [-10.034, 2.838, 4.014], [0.0, 4.257, 4.014], [-6.021, 2.838, 4.014], [-8.028, 4.257, 4.014], [0.0, 0.0, 6.021], [-2.007, 1.419, 6.021], [-8.028, 0.0, 6.021], [-10.034, 1.419, 6.021], [-4.014, 0.0, 6.021], [-6.021, 1.419, 6.021], [-4.0, 4.217, 7.977], [-8.054, 4.243, 7.993], [-12.038, 4.27, 8.068], [-6.031, 2.865, 7.982], [-1.996, 2.832, 8.056], [-10.04, 2.822, 8.081], [-4.045, 5.726, 9.863], [-7.967, 5.712, 9.935], [-6.005, 1.448, 9.928], [0.0, 5.74, 10.054], [-2.044, 1.428, 10.103], [-9.99, 1.475, 10.246], [-7.628, 4.333, 11.92], [-4.128, 4.417, 11.978], [-11.795, 4.512, 12.147], [-5.77, 2.601, 12.097], [-2.789, 2.416, 12.264], [-9.736, 3.182, 12.528], [-9.854, 0.359, 12.69], [-5.073, 0.648, 13.347], [-7.514, 0.497, 13.612], [-1.174, 3.412, 13.78], [-3.496, 4.701, 14.481], [-9.679, 1.909, 14.586], [-3.348, 1.92, 14.615], [-9.491, 4.705, 14.851], [-0.611, 0.564, 14.958], [-6.698, 3.43, 14.937], [-5.342, 0.546, 15.837], [-11.417, 3.369, 15.943], [-7.929, 0.711, 16.361], [-1.936, 3.489, 16.411], [-4.449, 3.487, 16.845], [-10.434, 0.654, 16.968], [-9.422, 3.478, 18.121], [-3.391, 0.635, 18.081], [-6.349, 2.039, 17.993], [-0.355, 4.885, 18.044], [-6.407, 4.876, 17.998], [-0.396, 2.009, 18.062], [-8.288, 0.647, 19.153], [-2.274, 3.478, 19.173], [-10.826, 0.611, 19.7], [-4.802, 3.467, 19.617], [-7.329, 3.456, 20.17], [-1.308, 0.618, 20.218], [-0.186, 3.463, 21.272], [-6.229, 0.624, 21.308], [-9.257, 2.042, 21.31], [-3.25, 4.892, 21.317], [-9.251, 4.881, 21.311], [-3.254, 2.03, 21.303], [-11.117, 0.621, 22.512], [-5.24, 3.463, 22.306], [-1.632, 0.626, 22.942], [-7.717, 3.459, 22.925], [-10.266, 3.448, 23.48], [-4.132, 0.625, 23.579]]}, "structure_relaxed_in_r2scan": {"lattice_angstrom": [[0.0, 5.676, 0.0], [-12.041, 0.0, 0.0], [-1.868, -1.239, 41.435]], "species": ["La", "Pt", "La", "Pt", "Pt", "Pt", "Pt", "Pt", "Pt", "Pt", "Pt", "La", "La", "Pt", "Pt", "Al", "As", "Al", "Pt", "As", "Pt", "Al", "Pt", "As", "As", "Al", "As", "As", "Al", "Al", "Al", "Al", "As", "Al", "As", "As", "Al", "As", "Al", "As", "Al", "As", "Al", "As", "Al", "As", "Al", "As", "Al", "As", "Al", "As", "Al", "As", "Al", "As", "Al", "As", "Al", "As", "Al", "As", "Al", "As", "Al", "As", "Al", "As", "Al", "As", "Al", "As", "Al", "As", "Al", "As", "Al", "As", "As", "As", "As", "Al", "Al", "Al", "Al", "Al", "As", "Al", "As", "As", "As", "As", "As", "Pt", "Al", "Al", "Al", "Al", "Pt", "Pt", "Pt", "Pt", "Pt", "Pt", "La", "La", "Pt", "Pt", "Pt", "Pt", "Pt", "Pt", "La", "La", "Pt", "Pt", "Pt", "Pt", "Pt", "Pt", "Pt", "Pt", "Pt", "Pt", "La", "La", "Pt", "Pt", "Pt", "Pt", "Pt", "Pt", "Pt", "Pt", "Pt", "Pt"], "cartesian_positions_angstrom": [[-1.123, 4.662, -17.322], [-4.19, 0.435, -16.972], [-7.067, 1.854, -16.912], [-10.185, 0.456, -16.872], [-4.196, 3.249, -16.958], [-10.178, 3.199, -16.854], [-6.265, 4.709, -15.954], [-0.219, 1.801, -15.662], [-8.777, 4.682, -15.092], [-2.805, 1.844, -15.073], [-11.552, 4.702, -14.998], [-3.941, 4.726, -14.25], [-9.788, 1.85, -13.928], [-6.789, 3.371, -13.585], [-6.884, 0.498, -13.551], [-0.732, 3.142, -13.555], [-4.827, 1.885, -13.524], [-0.794, 0.425, -13.476], [-2.603, 1.974, -12.344], [-8.541, 4.705, -12.408], [-11.07, 4.548, -12.256], [-7.369, 2.111, -11.633], [-11.854, 1.716, -11.59], [-2.57, 4.327, -11.45], [-9.658, 1.783, -10.394], [-0.414, 5.164, -10.398], [-2.028, 1.516, -9.967], [-6.088, 1.218, -9.835], [-3.985, 5.676, -9.966], [-8.182, 5.524, -9.973], [-10.052, 2.786, -8.116], [-6.044, 2.809, -7.992], [-12.016, 4.294, -8.092], [-2.003, 2.932, -7.967], [-4.059, 4.247, -7.976], [-8.07, 4.178, -7.968], [0.0, 0.0, -6.021], [-2.007, 1.419, -6.021], [-8.028, 0.0, -6.021], [-10.034, 1.419, -6.021], [-4.014, 0.0, -6.021], [-6.021, 1.419, -6.021], [-10.034, 2.838, -4.014], [0.0, 4.257, -4.014], [-6.021, 2.838, -4.014], [-8.028, 4.257, -4.014], [-2.007, 2.838, -4.014], [-4.014, 4.257, -4.014], [-8.028, 0.0, -2.007], [-10.034, 1.419, -2.007], [-4.014, 0.0, -2.007], [-6.021, 1.419, -2.007], [0.0, 0.0, -2.007], [-2.007, 1.419, -2.007], [-6.021, 2.838, 0.0], [-8.028, 4.257, 0.0], [-2.007, 2.838, 0.0], [-4.014, 4.257, 0.0], [-10.034, 2.838, 0.0], [-12.041, 4.257, 0.0], [-4.014, 0.0, 2.007], [-6.021, 1.419, 2.007], [0.0, 0.0, 2.007], [-2.007, 1.419, 2.007], [-8.028, 0.0, 2.007], [-10.034, 1.419, 2.007], [-2.007, 2.838, 4.014], [-4.014, 4.257, 4.014], [-10.034, 2.838, 4.014], [0.0, 4.257, 4.014], [-6.021, 2.838, 4.014], [-8.028, 4.257, 4.014], [0.0, 0.0, 6.021], [-2.007, 1.419, 6.021], [-8.028, 0.0, 6.021], [-10.034, 1.419, 6.021], [-4.014, 0.0, 6.021], [-6.021, 1.419, 6.021], [-3.993, 4.232, 7.987], [-8.048, 4.253, 7.997], [-12.027, 4.286, 8.066], [-6.024, 2.873, 8.002], [-1.986, 2.848, 8.049], [-10.035, 2.83, 8.079], [-3.99, 5.769, 9.864], [-7.982, 5.699, 9.964], [-6.006, 1.419, 9.935], [-0.008, 5.736, 10.074], [-2.008, 1.491, 10.11], [-9.988, 1.48, 10.252], [-7.568, 4.272, 11.876], [-3.979, 4.576, 12.023], [-11.8, 4.477, 12.145], [-5.553, 2.7, 11.979], [-2.909, 2.424, 12.262], [-9.715, 3.155, 12.488], [-9.917, 0.348, 12.737], [-5.115, 0.684, 13.297], [-7.552, 0.388, 13.635], [-1.202, 3.379, 13.772], [-3.53, 4.705, 14.529], [-9.697, 1.906, 14.587], [-3.417, 1.948, 14.648], [-9.579, 4.672, 14.825], [-0.697, 0.532, 15.011], [-6.74, 3.362, 14.948], [-5.414, 0.529, 15.8], [-11.464, 3.341, 15.94], [-7.981, 0.699, 16.343], [-1.972, 3.438, 16.425], [-4.478, 3.455, 16.833], [-10.459, 0.599, 16.959], [-9.467, 3.422, 18.15], [-3.431, 0.593, 18.088], [-6.375, 1.996, 17.967], [-0.373, 4.839, 18.041], [-6.431, 4.836, 17.946], [-0.413, 1.975, 18.046], [-8.306, 0.589, 19.112], [-2.308, 3.431, 19.131], [-10.828, 0.596, 19.674], [-4.82, 3.423, 19.585], [-7.33, 3.418, 20.116], [-1.298, 0.588, 20.177], [-0.164, 3.435, 21.224], [-6.217, 0.6, 21.255], [-9.239, 2.019, 21.272], [-3.248, 4.887, 21.252], [-9.222, 4.856, 21.272], [-3.231, 2.001, 21.26], [-11.118, 0.592, 22.405], [-5.216, 3.443, 22.237], [-1.588, 0.599, 22.889], [-7.675, 3.423, 22.857], [-10.204, 3.437, 23.442], [-4.075, 0.604, 23.527]]}}], "notes_on_the_results": {"notes": ["in 1 of its 2 cells the two crystals have mixed, so the interface isn't abrupt: the barrier there is that of the mixed layer found, and not of the contact's own crystal and face, and the interface energy includes the heat of that reaction, as far as this thin cell and short search let it go", "the search could add or remove atoms at the chemical potentials given, as if from a reservoir, and the interface energy includes what that gained; had the two crystals been their only source, with pure elements left over, the same cells would give 0.72 J/m², or less if those elements reacted in turn"]}, "run_times": ["structure search with the learned potential PET-MAD, 2 runs (136 to 185 atoms): 528 to 562 s each on 16 vCPUs (AMD EPYC, Intel Xeon).", "r²SCAN relaxation in our DFT code, 2 runs (136 to 185 atoms): 230 to 307 s each on 16 vCPUs (AMD EPYC).", "r²SCAN single point in our DFT code (185 atoms): 582 s on 60 vCPUs (Intel Xeon).", "r²SCAN single point in our DFT code (136 atoms): 178 s on 16 vCPUs (AMD EPYC)."]}